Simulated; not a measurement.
{"formula": "WO3", "space_group": "P6_3/mcm", "property": "effective masses", "method": {"name": "r²SCAN without spin–orbit coupling or phonons, as the bare bands' conductivity masses, averaged over each edge's carriers at 300 K", "program": "The DFT code and BoltzTraP2 26.3.1", "known_error": "In our tests against HSE06 with spin–orbit coupling, r²SCAN's mean masses were 8% off for the electrons of 12 semiconductors and 13% off for the holes of nine, which were mostly too light."}, "notes": ["A carrier's mass is the harmonic mean over directions.", "The distance to the next band is the least at one k-point, among the states within 0.1 eV of the edge.", "Spin–orbit coupling on its heavy atoms can change the masses markedly.", "The remaining notes are on the crystal's structure and ground state.", "The gap in r²SCAN is typically 20 to 30% too narrow, by our tests."], "caution": "The crystal's structure or ground state is in some doubt; see the notes after the results.", "values": {"electron_mass_mₑ": 0.4, "electron_masses_by_direction_mₑ": {"in the ab plane": 0.74, "along c": 0.21}, "electron_density_of_states_mass_mₑ": 0.45, "effective_density_of_conduction_states_at_300_K_per_cm3": 7.5e+18, "conduction_bottom_at": "Γ", "distance_to_the_next_conduction_band_eV": 0.33, "hole_mass_mₑ": 2.0, "hole_masses_by_direction_mₑ": {"in the ab plane": 2.5, "along c": 1.4}, "hole_density_of_states_mass_mₑ": 6.2, "effective_density_of_valence_states_at_300_K_per_cm3": 3.9e+20, "valence_top_at": "Γ", "distance_to_the_next_valence_band_eV": 0.0}, "measured": ["Measured on WO3 (P21/c): electron mass 0.9 m_e (298 K, approximate value)."], "structure": {"cell": {"a": 7.453, "c": 7.498}, "sites": [["W", "6g", 0.464, 0, 0.25], ["O", "6f", 0.5, 0, 0], ["O", "12j", 0.2076, 0.7841, 0.25]], "relaxed_in": "r²SCAN", "starting_structure": "a calculated one from the Materials Project"}, "ground_state": {"method": "r²SCAN", "program": "dft", "energy_above_hull_meV_per_atom": 15, "magnetic_order": "none"}, "notes_on_the_results": {"notes": ["Two bands meet at the valence top.", "The remaining notes are on the crystal's structure and ground state.", "The crystal lies 15 meV per atom above another structure of this formula, a measured one (COD 2106293) in space group P-1."]}, "run_times": {"this_property": ["r²SCAN single point with band energies, 6 runs (24 atoms, 3×3×3 k-mesh): from 13 s (bands at 77 k-points) to 31 s (bands at 320 k-points) on 16 vCPUs, summing to 2.1 min.", "BoltzTraP2, band interpolation and Boltzmann transport (24 atoms, 6 bands, 432 irreducible k-points): 14 s on 4 vCPUs (Intel Xeon).", "Together these used 34 vCPU-minutes."]}}